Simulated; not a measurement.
{"material": "BaAlGe", "space_group": "P-6m2 (187)", "method": "Plane-wave PAW DFT in our DFT code, on a perfect, fully ordered crystal, which may really be disordered, or stable only at another pressure or temperature. The main method, r²SCAN, relaxed it at 0 K within its space group, and searched its primitive cell for a lower electronic or magnetic state. Its Fermi surface is in r²SCAN, PBEsol, LAK (the meta-GGA of Lebeda, Aschebrock and Kümmel), HSE06 and r²SCAN with spin–orbit coupling, all from that structure and any moments, with no further search. Spin–orbit coupling is left out unless it's named. The interpolated bands were cut into sheets at a row of energies, for a thermal mean at 295 K, and Chambers's formula was summed over the electrons' semiclassical orbits on them, without magnetic breakdown. Except in any section on phonons, the scattering isn't calculated. Every state is assumed to have either the same mean free path λ or the same relaxation time, whose size then cancels from the weak-field Hall coefficient.", "definitions": "The Hall tensor R is that of E = (R B) × J, and is negative for electrons. Its mean is a third of its trace. The Hall density is 1/|eR|, from that mean, and counts the carriers only for a single round pocket. ρλ is the resistivity times an equal path, and its mean is that of the mean conductivity. The Hall mobility is the size of the mean R over the mean resistivity, so in an anisotropic metal it mixes directions. It's left out where the anisotropy is extreme, or puts it above the mobility for every choice of axes. The ballistic conductance is per area of the named plane. x lies along a, y in the plane of a and b, and z at right angles to both.", "tests": "Our tests, as shares of a Hall tensor's largest component (or of 0.5e-10 m³/C, if that is more), for assumed scattering: in the main method, finer meshes and sheets moved about 4,000 metals' tensors at 0 K by a median 0.3%, about one in 100 by over 10%, and the worst by 56%. Our own sum over the triangles stands in for the orbits where the usual sheets failed, where ρλ differs over tenfold between directions, or where the tensors at 0 and 295 K lie very far apart. In PBEsol, VASP with BoltzTraP2 repeated 131 cells of up to 8 atoms within a median 2.5% for equal paths and 5% for equal times, though a tenth were over about 20% off, and the worst 73%. The finer settings moved the mean transverse magnetoresistance at 100 T nm by a median 0.3% of itself and up to 20%, where it's over 0.001%. HSE06's k-mesh is twice as coarse as the others', and neither it nor the phonons' meshes were tested.", "lab_check": "Our Hall coefficients missed their lab check, which was fixed beforehand for equal paths. In 15 nonmagnetic compounds at room temperature, two of them silicides and none an aluminide, the main method's differed from the measured ones by a median 59%, with one sign wrong, and 5 of 14 elements' signs were wrong too. For equal times the compounds' differed by 57%, with no sign wrong. With the phonons' own scattering they differed by 39%, with no sign wrong, in the 14 that gave a value. Most of the measurements are of films or were read off figures, and three doubtful ones were left out. Other studies of three of our worst misses, which we looked for only afterwards, differ from those used by up to tenfold and lie nearer to ours, so these figures may overstate our errors up to twofold.", "doubts": ["Some of these results are doubtful; see the notes after them."], "with_the_phonons'_scattering": {"method": "The linearised Boltzmann equation was solved at 295 K, at each functional's own 0 K lattice and without spin–orbit coupling, with harmonic phonons and their couplings from density-functional perturbation theory. It leaves out thermal expansion, anharmonicity, defects and all other scattering. The mean free path is ρλ over the resistivity, averaged over three axes.", "no_result": {"r²SCAN": "Its harmonic phonons have imaginary modes, of up to 3.7i meV, beside which the scattering has no converged value.", "PBEsol": "Its harmonic phonons have imaginary modes, of up to 3.5i meV, beside which the scattering has no converged value.", "RPBE": "Its harmonic phonons have imaginary modes, of up to 5.2i meV, beside which the scattering has no converged value."}}, "Hall_coefficient_at_295_K_for_assumed_scattering_1e-10_m3_C": {"r²SCAN": {"equal_mean_free_paths": {"field along a": 3.17, "field along c": -3.11, "mean": 1.08}, "equal_relaxation_times": {"field along a": 5.14, "field along c": -2.94, "mean": 2.45}}, "PBEsol": {"equal_mean_free_paths": {"field along a": 1.58, "field along c": -2.95, "mean": 0.069}, "equal_relaxation_times": {"field along a": 3.52, "field along c": -3.06, "mean": 1.33}}, "LAK": {"equal_mean_free_paths": {"field along a": 3.5, "field along c": -3.09, "mean": 1.3}, "equal_relaxation_times": {"field along a": 5.37, "field along c": -2.63, "mean": 2.7}}, "HSE06": {"equal_mean_free_paths": {"field along a": 2.7, "field along c": -3.16, "mean": 0.747}, "equal_relaxation_times": {"field along a": 4.27, "field along c": -2.46, "mean": 2.03}}, "r²SCAN with spin–orbit coupling": {"equal_mean_free_paths": {"field along a": 3.17, "field along c": -3.11, "mean": 1.08}, "equal_relaxation_times": {"field along a": 5.15, "field along c": -2.93, "mean": 2.46}}}, "its_mean_for_equal_paths": {"sign": "All 5 methods with a value have it positive, though they share that assumption.", "range_across_methods_1e-10_m3_C": 1.23, "as_percent_of_their_mean_size": 140.0}, "from_that_mean": {"r²SCAN": {"sign": "as of holes", "Hall_density_1e22_per_cm3": 5.8, "Hall_density_per_atom": 1.65, "Hall_mobility_for_each_nm_of_path_cm2_V_s": 0.479}, "LAK": {"sign": "as of holes", "Hall_density_1e22_per_cm3": 4.79, "Hall_density_per_atom": 1.37, "Hall_mobility_for_each_nm_of_path_cm2_V_s": 0.561}, "HSE06": {"sign": "as of holes", "Hall_density_1e22_per_cm3": 8.35, "Hall_density_per_atom": 2.38, "Hall_mobility_for_each_nm_of_path_cm2_V_s": 0.331}, "r²SCAN with spin–orbit coupling": {"sign": "as of holes", "Hall_density_1e22_per_cm3": 5.78, "Hall_density_per_atom": 1.64, "Hall_mobility_for_each_nm_of_path_cm2_V_s": 0.481}}, "by_band_in_r²SCAN_for_equal_paths": {"about": "The bands near the Fermi level, upwards in energy, but for those with next to no part. Two that a screw axis sticks together on a face of the zone count as one.", "bands": [{"percent_of_the_conductivity": 100.0, "part_of_the_mean_Hall_coefficient_1e-10_m3_C": 1.08}]}, "magnetoresistance": {"about": "The rise of the resistivity in a field, in % and to no finer than 0.001, for equal paths. It depends only on the field times the path. A mean is over fields and currents along x, y and z. These values have no lab check.", "transverse_mean": {"r²SCAN": {"100 T nm": 0.5, "1000 T nm": 28.0}, "PBEsol": {"100 T nm": 0.49, "1000 T nm": 28.0}, "LAK": {"100 T nm": 0.5, "1000 T nm": 28.0}, "HSE06": {"100 T nm": 0.49, "1000 T nm": 27.0}, "r²SCAN with spin–orbit coupling": {"100 T nm": 0.5, "1000 T nm": 28.0}}, "longitudinal_mean": {"r²SCAN": {"100 T nm": 0.25, "1000 T nm": 12.0}, "PBEsol": {"100 T nm": 0.26, "1000 T nm": 13.0}, "LAK": {"100 T nm": 0.23, "1000 T nm": 11.0}, "HSE06": {"100 T nm": 0.23, "1000 T nm": 11.0}, "r²SCAN with spin–orbit coupling": {"100 T nm": 0.25, "1000 T nm": 12.0}}, "in_r²SCAN_at_100_T_nm": {"field along x": {"current along x": 0.2, "current along y": 0.26, "current along z": 0.68}, "field along y": {"current along x": 0.26, "current along y": 0.2, "current along z": 0.68}, "field along z": {"current along x": 0.57, "current along y": 0.57, "current along z": 0.34}}}, "Fermi_surface": {"r²SCAN": {"rho_lambda_1e-16_ohm_m2": {"along a": 18.2, "along c": 42.3, "mean": 22.5}, "mean_speed_1e5_m_s": 5.34, "ballistic_conductance_1e15_S_m2": {"(0001)": 0.211, "(10-10)": 0.381, "(11-20)": 0.377, "(10-11)": 0.338}}, "PBEsol": {"rho_lambda_1e-16_ohm_m2": {"along a": 17.0, "along c": 37.3, "mean": 20.8}, "mean_speed_1e5_m_s": 5.0, "ballistic_conductance_1e15_S_m2": {"(0001)": 0.232, "(10-10)": 0.408, "(11-20)": 0.404, "(10-11)": 0.366}}, "LAK": {"rho_lambda_1e-16_ohm_m2": {"along a": 19.0, "along c": 42.2, "mean": 23.2}, "mean_speed_1e5_m_s": 5.41, "ballistic_conductance_1e15_S_m2": {"(0001)": 0.212, "(10-10)": 0.368, "(11-20)": 0.363, "(10-11)": 0.327}}, "HSE06": {"rho_lambda_1e-16_ohm_m2": {"along a": 18.7, "along c": 39.0, "mean": 22.6}, "mean_speed_1e5_m_s": 5.93, "ballistic_conductance_1e15_S_m2": {"(0001)": 0.222, "(10-10)": 0.375, "(11-20)": 0.37, "(10-11)": 0.336}}, "r²SCAN with spin–orbit coupling": {"rho_lambda_1e-16_ohm_m2": {"along a": 18.2, "along c": 42.4, "mean": 22.5}, "mean_speed_1e5_m_s": 5.34, "ballistic_conductance_1e15_S_m2": {"(0001)": 0.211, "(10-10)": 0.381, "(11-20)": 0.377, "(10-11)": 0.338}}}, "at_0_K": {"Hall_coefficient_1e-10_m3_C": {"r²SCAN": {"equal_mean_free_paths": {"field along a": 3.19, "field along c": -3.1, "mean": 1.09}, "equal_relaxation_times": {"field along a": 5.08, "field along c": -2.99, "mean": 2.39}}}, "largest_change_of_a_component_with_finer_meshes_and_sheets_in_r²SCAN": {"equal_mean_free_paths": {"1e-10_m3_C": 0.003, "percent_of_the_largest_component": 0.1}, "equal_relaxation_times": {"1e-10_m3_C": 0.006, "percent_of_the_largest_component": 0.1}}}, "copper_calculated_likewise": {"Hall_coefficient_at_295_K_1e-10_m3_C": {"with_the_phonons'_scattering": {"r²SCAN": -0.399, "PBEsol": -0.389, "RPBE": -0.477}, "equal_mean_free_paths": {"r²SCAN": -0.357, "PBEsol": -0.358, "LAK": -0.35, "HSE06": -0.375}, "equal_relaxation_times": {"r²SCAN": -0.452, "PBEsol": -0.453, "LAK": -0.444, "HSE06": -0.472}}, "transverse_magnetoresistance_at_100_T_nm_percent": {"r²SCAN": 0.027, "PBEsol": 0.027, "LAK": 0.027, "HSE06": 0.028}}, "structure_in_r²SCAN": {"conventional_cell": {"lengths_A": [4.352, 4.352, 5.2082], "angles_deg": [90.0, 90.0, 120.0]}, "primitive_vectors_A": [[4.352, 0.0, 0.0], [-2.176, 3.769, 0.0], [0.0, 0.0, 5.2082]], "fractional_sites": [["Ba", 0.0, 0.0, 0.0], ["Al", 0.3333, 0.6667, 0.5], ["Ge", 0.6667, 0.3333, 0.5]]}, "notes_on_the_results": {"doubts": ["Its lattice has imaginary harmonic phonons at 295 K in r²SCAN, PBEsol and RPBE, of up to 5.2i meV. Whether the real crystal keeps this structure wasn't calculated. In r²SCAN, PBEsol and RPBE the program warned that its phonons hadn't converged with their meshes.", "In r²SCAN its ρλ differs 2.3-fold between directions, so a polycrystal's Hall coefficient can lie far from this mean."]}, "run_times": ["r²SCAN relaxation of the crystal, with a search for lower electronic states, in our DFT code (3 atoms): 105 s on 32 vCPUs (Intel Xeon).", "r²SCAN Fermi sheets at 295 K, with their orbits in a magnetic field, in our DFT code (3 atoms): 18 s on 16 vCPUs (AMD EPYC).", "r²SCAN Fermi sheets at 0 K, with their orbits in a magnetic field, in our DFT code, 2 runs (3 atoms): 9 to 14 s each on 16 vCPUs (AMD EPYC, Intel Xeon).", "PBEsol Fermi sheets at 295 K, with their orbits in a magnetic field, in our DFT code (3 atoms): 40 s on 16 vCPUs (Intel Xeon).", "LAK Fermi sheets at 295 K, with their orbits in a magnetic field, in our DFT code (3 atoms): 30 s on 16 vCPUs (Intel Xeon).", "HSE06 Fermi sheets at 295 K, with their orbits in a magnetic field, in our DFT code (3 atoms): 19 s on 16 vCPUs (Intel Xeon).", "r²SCAN with spin–orbit coupling Fermi sheets at 295 K, with their orbits in a magnetic field, in our DFT code (3 atoms): 44 s on 16 vCPUs (Intel Xeon).", "r²SCAN phonons and their Hall coefficient, in our DFT code (3 atoms): 808 s on 32 vCPUs (Intel Xeon).", "PBEsol relaxation of the crystal, with a search for lower electronic states, in our DFT code (3 atoms): 40 s on 32 vCPUs (Intel Xeon).", "PBEsol phonons and their Hall coefficient, in our DFT code (3 atoms): 677 s on 32 vCPUs (Intel Xeon).", "RPBE relaxation of the crystal, with a search for lower electronic states, in our DFT code (3 atoms): 47 s on 32 vCPUs (Intel Xeon).", "RPBE phonons and their Hall coefficient, in our DFT code (3 atoms): 422 s on 32 vCPUs (Intel Xeon)."]}